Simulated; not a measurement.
{"formula": "NaTl2PaTe4", "space_group": "P2/m", "property": "relaxed structure and formation energy", "method": {"name": "r²SCAN+rVV10", "program": "dft", "known_error": "On compounds of Pa to Cm in our tests, with or without rVV10, it missed over 50 measured formation enthalpies by 0.07 to 0.08 eV per atom and 147 volumes by 2.2% on average. Its competing phases and elements may have used any of our builds. Put on one zero, their energies agreed within 0.13 meV per atom in nine of ten, but about one magnetic run in fifty ended in another state."}, "notes": ["A learned potential took the relaxation's first steps, and DFT finished it. No distortion of lower symmetry was looked for, except any that an order of spins or orbitals brings, so the crystal may be unstable against one.", "The values with spin–orbit coupling rest on a further run, with no atom moved. All the others leave it out. With Pa to Cm we haven't tested the coupling's effect on the formation energy against measurement, and it can differ much between functionals and between programs.", "The hull is built from a list of measured and predicted phases of these elements, in the same method. Most of those were relaxed by a learned potential and then loosely by DFT, which in a few left the potential's cell as it was.", "In our tests the cohesive energies of Th to Cm missed by up to 1 eV per atom.", "Without spin–orbit coupling, which lowers free atoms of Tl, Pb, Bi and Po, the cohesive energy is too high.", "A label such as Tl1 counts that element's sites, in the structure's order.", "The formation energy is relative to bcc Na, hcp Tl, tetragonal Pa and trigonal Te.", "Our list of phases has no other structure of this formula, so none was compared.", "Few compounds of Pa have been made, so a missing competing phase is likelier than usual.", "Protactinium has no stable isotope, so this crystal is radioactive.", "Its two gaps alone don't show whether spin–orbit coupling has inverted the bands.", "With spin–orbit coupling a gap in r²SCAN+rVV10 is usually too narrow, unless the bands are inverted, so it needn't be nearer the real one than the gap without."], "caution": "Some of these results are doubtful; see the notes after them.", "structure": {"cell": {"a": 7.651, "b": 4.493, "c": 8.37, "beta": 107.26}, "sites": [["Na", "1a", 0, 0, 0], ["Tl", "1f", 0, 0.5, 0.5], ["Tl", "1g", 0.5, 0, 0.5], ["Pa", "1e", 0.5, 0.5, 0], ["Te", "2m", 0.2753, 0, 0.7855], ["Te", "2n", 0.2631, 0.5, 0.2181]], "relaxed_in": "r²SCAN+rVV10", "before_relaxation": {"source": "a calculated one from the Alexandria database", "space_group": "P2/m", "cell": {"a": 7.805, "b": 4.543, "c": 8.439, "beta": 107.27}, "sites": [["Na", "1a", 0, 0, 0], ["Tl", "1f", 0, 0.5, 0.5], ["Tl", "1g", 0.5, 0, 0.5], ["Pa", "1e", 0.5, 0.5, 0], ["Te", "2m", 0.2801, 0, 0.7882], ["Te", "2n", 0.2661, 0.5, 0.2166]]}}, "values": {"formation_energy_eV_per_atom": -0.782, "energy_above_hull_meV_per_atom": 8, "cohesive_energy_eV_per_atom": 3.62, "band_gap_eV": 0.44, "gap_is_direct": false, "least_direct_gap_eV": 0.68, "density_g_per_cm3": 7.09, "volume_Å3_per_atom": 34.34, "magnetic_order": "none", "formation_energy_with_spin_orbit_eV_per_atom": -0.76, "band_gap_with_spin_orbit_eV": 0.23, "least_direct_gap_with_spin_orbit_eV": 0.55, "dimensions_of_bonding": 3, "is_polar": false, "nearest_neighbours_Å": {"Pa–Te": 2.93, "Na–Te": 3.15, "Tl–Te": 3.33}, "neighbours": {"Na": "6 Te (2 at 3.15 and 4 at 3.20 Å) [NaTe₆ octahedron, angles 85 to 95°]", "Tl1": "6 Te (4 at 3.49 and 2 at 3.53 Å) [TlTe₆ octahedron, angles 80 to 100°]", "Tl2": "6 Te (2 at 3.33 and 4 at 3.37 Å) [TlTe₆ octahedron, angles 77 to 103°]", "Pa": "6 Te (2 at 2.93 and 4 at 3.07 Å) [PaTe₆ octahedron, angles 86 to 94°]", "Te1": "2 Pa at 3.07 Å, 1 Na at 3.15 Å and 3 Tl (1 at 3.33 and 2 at 3.49 Å)", "Te2": "1 Pa at 2.93 Å, 2 Na at 3.20 Å and 3 Tl (2 at 3.37 and 1 at 3.53 Å)"}, "lowest_mixture_of_other_formulas": [{"formula": "Tl5Te3", "space_group": "I4/mcm", "share_of_atoms": 0.333, "formation_energy_eV_per_atom": -0.338, "structure_is_from": "the Materials Project"}, {"formula": "Na3PaTe4", "space_group": "P2/c", "share_of_atoms": 0.333, "formation_energy_eV_per_atom": -1.119, "structure_is_from": "Alexandria"}, {"formula": "TlPa2Te5", "space_group": "I4/mcm", "share_of_atoms": 0.333, "formation_energy_eV_per_atom": -0.913, "structure_is_from": "Alexandria"}], "energy_above_that_mixture_meV_per_atom": 8}, "notes_on_the_results": {"notes": ["With a gap as narrow as this crystal's, r²SCAN+rVV10 can put the wrong valley lowest, as it does in Ge.", "Through its 6 Te, Na shares edges with 2 Na, 6 Tl and 4 Pa, and corners with 6 Tl. Through its 6 Te, Tl1 shares edges with 4 Na, 6 Tl and 2 Pa, and corners with 6 Pa. Through its 6 Te, Tl2 shares edges with 2 Na, 6 Tl and 4 Pa, and corners with 6 Na. Through its 6 Te, Pa shares edges with 4 Na, 6 Tl and 2 Pa, and corners with 6 Tl.", "No moments survive from a start with parallel spins.", "The band gap is indirect, from the zone-boundary point k = (0, 0, 0.5) to a point near k = (0.5, 0.4, −0.5). The least direct gap lies at the zone-boundary point k = (0, 0, 0.5). Here k is in the reciprocal axes of the conventional cell.", "In r²SCAN+rVV10, a gap as narrow as this crystal's is often half the real one, or less."]}, "run_times": {"relaxation_and_ground_state": ["The learned potential PET-MAD, first guess at the structure, which DFT may not use (8 atoms): 9 s on 4 vCPUs (AMD EPYC).", "r²SCAN+rVV10 single point, 2 runs (8 atoms): 13 s (48 k-points) and 22 s (32 k-points, spin-polarised) on 4 vCPUs (Intel Xeon).", "r²SCAN+rVV10 single point (8 atoms, 192 k-points): 7 s on 16 vCPUs (AMD EPYC).", "r²SCAN+rVV10 relaxation, 2 runs (8 atoms): 7 s (140 k-points, 2 steps) and 12 s (72 k-points, 7 steps) on 16 vCPUs (Intel Xeon).", "r²SCAN+rVV10 single point with band energies (8 atoms, 80 k-points, bands at 158 k-points): 12 s on 16 vCPUs (Intel Xeon).", "r²SCAN+rVV10 single point with band energies, 2 runs (8 atoms, 80 k-points): 18 s (bands at 33 k-points) and 18 s (bands at 17 k-points) on 4 vCPUs (Intel Xeon).", "r²SCAN+rVV10+SOC single point with band energies, 2 runs (8 atoms, 48 k-points): 6 s (with a search for the band edges over many further k-points) and 11 s (bands at 14 k-points) on 16 vCPUs.", "Together these used 20 vCPU-minutes."]}}